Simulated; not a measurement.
{"formula": "Li2Mn(SO4)2", "space_group": "P2_1/c", "property": "surface energy and band edges", "of": {"face": "(1 0 0)", "termination": "O (out of SO), with S (out of SO) at 1.45 Å and O at 1.63 Å beneath it as cut"}, "method": {"name": "r²SCAN+U (U = 1.7 eV on Mn) on a slab, with HSE06 for the band edges that are marked so", "program": "dft", "known_error": "Magnets with a gap are untested, and on ten faces of other crystals ionisation energies were on average 0.8 eV too low in r²SCAN and 0.4 eV off in HSE06, and up to 1.7 and 1.1 too low. No slab in those tests had a U."}, "notes": ["The slab was started in the crystal's magnetic order, and no other was tried at the face.", "The band edges are the crystal's own, and leave out the face's states in the gap.", "The moments are sizes, for each element's outermost atoms, however deep those lie. Each is within a sphere whose radius is about 0.4 of its atom's shortest bond, so a change in that bond at the face changes the value by that alone.", "The cut isn't flat, but goes round some atoms.", "The cut breaks 5.4 Li–O (1.98 Å) and 5.4 Mn–O (2.23 Å) bonds per nm², for the two new faces together.", "With a U, the d or f electrons at a face may have several states, and no other was sought.", "The slab is bare and stoichiometric. A learned potential (PET-OMat) chose its cut and starting positions, from which r²SCAN+U relaxed it, with its middle held. A reconstruction may have been missed.", "The remaining notes are on the crystal's structure and ground state.", "In our tests on oxides of divalent Mn or Ni, the gap in r²SCAN with a U was mostly too narrow, by up to 1.8 eV.", "r²SCAN+U can choose the wrong magnetic order, or give one to a crystal that really has none."], "values": {"surface_energy_J_per_m2": 0.56, "ionisation_energy_eV": 8.91, "electron_affinity_eV": 3.66, "ionisation_energy_hse06_eV": 9.7, "electron_affinity_hse06_eV": 3.33, "gap_at_face_eV": 4.55, "filled_surface_states_above_valence_top_eV": 0.7, "tensile_surface_stress_averaged_over_directions_N_per_m": -0.4, "outer_atoms_move_out_from_slab_middle_A": {"O": -0.01}, "moment_within_spheres_of_topmost_atoms_μB": {"Mn": 4.14}, "their_moment_within_spheres_in_the_crystal_μB": {"Mn": 4.26}}, "structure": {"cell": {"a": 4.991, "b": 8.321, "c": 8.852, "beta": 121.07}, "sites": [["Li", "4e", 0.0181, 0.1305, 0.6047], ["Mn", "2a", 0, 0, 0], ["S", "4e", 0.3315, 0.6976, 0.2984], ["O", "4e", 0.1768, 0.5857, 0.1494], ["O", "4e", 0.1914, 0.6392, 0.7456], ["O", "4e", 0.2886, 0.6467, 0.4449], ["O", "4e", 0.3295, 0.2037, 0.1372]], "relaxed_in": "r²SCAN+U (U = 1.7 eV on Mn)", "starting_structure": "a calculated one from the Materials Project", "slab": {"atoms": 130, "thickness_A": 21.4, "surface_cell": {"a": 8.32, "b": 8.85, "gamma": 90.0}}}, "ground_state": {"method": "r²SCAN+U", "program": "dft", "energy_above_hull_meV_per_atom": 0, "magnetic_order": "antiferromagnetic"}, "run_times": {"this_property": ["The learned potential PET-OMat, first guess at the structure, which DFT may not use (26 atoms): 12 s on 4 vCPUs (AMD EPYC).", "The learned potential PET-OMat, screening and relaxations of candidate slabs, 4 runs: from 1.7 min (at most 96 atoms, 1 face) to 12 min (at most 96 atoms, 11 faces) on 16 vCPUs, summing to 22 min.", "r²SCAN+U relaxation in a fixed cell, 6 runs (spin-polarised, cell with vacuum): from 63 s (52 atoms, 8 k-points, 6 steps) to 2.2 min (78 atoms, 12 k-points, 8 steps) on 16 vCPUs (AMD EPYC), summing to 10 min.", "r²SCAN+U single point, 12 runs (spin-polarised): from 10 s (26 atoms, 45 k-points) to 1.9 min (130 atoms, 9 k-points, cell with vacuum) on 16 vCPUs (AMD EPYC), summing to 8.2 min.", "r²SCAN+U single point with band energies, 5 runs (spin-polarised): from 8 s (26 atoms, 20 k-points, bands at 1 k-point) to 3.3 min (130 atoms, 9 k-points, bands at 20 k-points, cell with vacuum) on 16 vCPUs (AMD EPYC), summing to 8.3 min.", "HSE06 single point with band energies (26 atoms, 20 k-points, bands at 8 k-points, spin-polarised): 49 s on 16 vCPUs (AMD EPYC).", "HSE06 single point, 3 runs (spin-polarised, cell with vacuum): from 1.7 min (52 atoms, 6 k-points) to 3.4 min (78 atoms, 4 k-points) on 16 vCPUs (AMD EPYC), summing to 7.5 min.", "Together these used 15 vCPU-hours.", "These runs were for 3 cuts of its faces together."]}}